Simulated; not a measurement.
{"material": "amorphous SiO₂/largely crystalline HfO₂ with an oxide layer of 50% Li and 50% Nb", "family": "dipole layers between amorphous silica and largely crystalline hafnia", "design": {"dopant": "Li", "codopant": "Nb", "share": 50}, "added_cations_1e14_per_cm2": {"Li": 3.63, "Nb": 3.63}, "method": "Learned potentials made this structure. NEP89 quenched the two films, and PET-MAD relaxed them, and then, with every mass set to 25 u, melted the middle of the stack at 5000 K, held it at 3200 K for 4.5 ps, cooled it to 1400 K in 9 ps and then to 100 K, and relaxed it. r²SCAN at 500 eV (PAW, Γ point, dipole correction) then relaxed it for up to 12 steps, towards 0.12 eV/Å. Atoms tagged 0 stayed where the potentials put them, and those tagged 2 moved as one body. The undoped stacks' and crystalline oxides' values were calculated beforehand in the DFT code, with the same PAW files. A threshold shift is the vacuum step of a blank, which is the same stack with a layer of HfO₂, less this stack's.", "check_against_measurements": "This method missed its check: for six elements, differences between mean shifts were 0.32 V off, where 0.25 was allowed and predicting no change gives 0.44. That supports a large change's direction, and not its size. The other quantities are unchecked. No measured shift was compared for Li. No measured shift was compared for Nb.", "limits": "There is no silicon channel, gate metal or fixed charge, and the layer was put at the interface by hand. The potentials have no explicit long-range electrostatics. PET-MAD's energies favour large dipoles more than r²SCAN's do, so it probably exaggerates differences between layers. The slab's free faces can set its gap. The melt's height is fixed by an assumed volume for each oxide, which the added thickness mostly repeats.", "note": "This is one small glass. Its step scatters from glass to glass by 0.6 to 1.2 V, depending on the layer, so only the mean of many is a prediction. A state's shares are as the DFT code divides it among the atoms, and another division would give other shares.", "zero_of_the_shifts": "The blank only adds HfO₂ to HfO₂, which should shift nothing, yet its vacuum step lies 0.26 ± 0.05 V from that of the stack with no layer, for an unknown cause. So the zero of these shifts is unsure by about that much, and those from the blank were mostly more negative than the measured ones.", "threshold_shift_of_all_cells_V": {"mean": -0.575, "standard_error": 0.079, "cells": 125, "mean_from_the_stack_with_no_layer": -0.315}, "r2SCAN": {"vacuum_step_hafnia_less_silica_eV": -0.706, "slab_gap_eV": 3.595, "highest_filled_state_shares": {"O": 0.96, "Si": 0.0, "Hf": 0.04, "Li": 0.0, "Nb": 0.0}, "lowest_empty_state_shares": {"O": 0.32, "Si": 0.0, "Hf": 0.08, "Li": 0.0, "Nb": 0.6}, "threshold_shift_V": -0.244, "largest_force_left_eV_per_angstrom": 0.117, "dopants": {"Li": {"effective_coordination_number": 3.51, "oxygen_bond_angstrom": 1.995, "share_of_its_oxygens_on_Si": 0.0, "share_of_its_oxygens_on_Hf": 0.83}, "Nb": {"effective_coordination_number": 4.76, "oxygen_bond_angstrom": 1.939, "share_of_its_oxygens_on_Si": 0.05, "share_of_its_oxygens_on_Hf": 0.85}}, "Si_O_Si_bridges": 47, "oxygens_on_one_Si": 2, "O_O_bonds": 0}, "structure_from_the_learned_potentials": {"cell_angstrom": [10.5, 10.5, 29.0], "elements": "O O O O Si O O Si O O O Si O O Si O O Si O O O O O O O O O O Si O Si O Si O O Si O Si O O O O Si O Si O O Si O O Si Si Si O O Si O O O O O Si Si O Si Si O Si Si Si O O O O O O O O O O Hf Hf Hf Hf Hf O Hf O O Hf Hf O O O O O O O O Hf O O O Hf Hf O Hf O O Hf Hf O Hf O O Hf O O O O O O Hf O O Hf Hf Hf O O Hf Hf Hf O Hf O O O O O O O O O O Li Nb O O O Nb O O Li Nb O Li O O O Li O Nb O", "tags": "01000010101100001000110010110110011101110110101010101000111111100011011021212121222121112212122222112212122111122221211112211211211122221111122111111111111111111111", "positions_angstrom": [[1.927, 1.31, 7.828], [8.474, 8.818, 12.468], [3.949, 4.829, 6.057], [0.362, 1.265, 5.707], [1.901, 1.433, 6.195], [4.692, 8.739, 5.573], [6.598, 6.322, 12.466], [2.369, 4.428, 6.187], [1.281, 1.496, 12.235], [0.579, 6.617, 7.631], [0.57, 6.647, 11.972], [5.127, 5.7, 12.814], [9.398, 4.539, 7.408], [5.057, 4.369, 8.258], [8.849, 8.543, 6.253], [2.846, 0.21, 5.681], [0.82, 9.312, 12.25], [0.757, 1.27, 8.945], [10.086, 7.746, 5.532], [2.122, 8.178, 6.052], [9.382, 0.611, 11.712], [8.827, 5.276, 11.706], [7.41, 8.107, 5.62], [7.438, 3.297, 8.633], [5.383, 2.762, 10.292], [5.612, 6.641, 6.867], [4.835, 7.905, 9.707], [2.394, 8.015, 10.621], [5.364, 5.053, 6.827], [0.584, 4.039, 12.049], [4.462, 2.898, 11.616], [6.166, 9.104, 7.691], [8.04, 3.655, 7.156], [2.956, 3.31, 11.226], [0.083, 5.224, 9.739], [8.816, 8.267, 9.422], [9.86, 1.13, 8.14], [0.461, 0.262, 11.591], [4.425, 1.349, 12.122], [0.791, 2.599, 9.876], [2.357, 2.89, 5.634], [8.143, 9.649, 9.935], [7.494, 5.988, 11.155], [6.804, 4.389, 6.346], [1.425, 2.866, 11.354], [1.598, 4.3, 7.643], [4.403, 9.186, 11.96], [5.981, 8.136, 6.383], [6.703, 0.174, 11.893], [1.528, 5.65, 5.432], [5.151, 0.058, 11.446], [9.491, 1.085, 6.553], [6.109, 3.842, 9.361], [8.904, 10.156, 6.101], [3.611, 9.394, 7.879], [0.962, 7.053, 6.114], [5.013, 4.077, 12.596], [10.315, 8.167, 10.019], [7.907, 7.112, 10.082], [0.93, 0.092, 10.034], [6.526, 5.036, 10.321], [8.14, 10.07, 11.503], [3.94, 7.881, 11.064], [8.875, 8.168, 7.827], [4.966, 9.235, 8.77], [0.256, 5.11, 8.146], [4.077, 6.483, 11.846], [10.391, 5.307, 11.348], [3.306, 9.262, 6.279], [0.898, 8.029, 11.2], [5.09, 10.482, 9.809], [8.444, 2.309, 6.333], [2.572, 6.601, 23.506], [2.537, 0.089, 19.959], [2.568, 1.352, 23.509], [6.111, 0.262, 19.931], [6.069, 9.041, 23.564], [9.473, 0.01, 19.909], [4.316, 1.391, 21.554], [0.736, 0.131, 17.912], [9.57, 5.23, 22.034], [4.32, 2.645, 23.138], [0.821, 7.893, 23.136], [8.706, 8.878, 14.416], [7.818, 7.894, 23.136], [0.524, 5.29, 17.716], [7.502, 1.451, 16.146], [8.178, 0.314, 17.697], [7.819, 1.394, 21.553], [0.82, 2.643, 23.137], [9.594, 9.299, 18.258], [2.57, 9.042, 23.568], [3.198, 8.102, 19.069], [0.821, 4.115, 21.748], [0.816, 1.393, 21.552], [2.57, 3.793, 23.566], [9.568, 6.598, 23.506], [7.817, 6.644, 21.551], [9.501, 7.895, 19.737], [4.377, 9.671, 19.4], [6.068, 6.6, 23.506], [9.57, 3.789, 23.559], [9.709, 5.284, 19.904], [2.572, 10.48, 22.039], [0.487, 6.76, 16.063], [6.069, 1.352, 23.509], [6.069, 5.23, 22.035], [8.486, 0.215, 14.907], [3.018, 5.962, 17.488], [7.577, 7.028, 19.432], [9.498, 3.868, 18.231], [7.819, 9.367, 21.748], [6.07, 10.48, 22.038], [9.57, 9.038, 23.559], [6.07, 3.792, 23.563], [7.797, 1.317, 19.456], [4.317, 6.642, 21.549], [7.937, 5.51, 17.996], [5.798, 8.062, 19.481], [5.399, 6.513, 17.241], [6.167, 5.526, 19.864], [4.319, 4.115, 21.749], [4.319, 7.892, 23.136], [8.103, 7.997, 17.589], [2.067, 6.057, 15.133], [7.82, 2.645, 23.137], [2.436, 4.036, 18.038], [6.23, 4.123, 17.928], [4.32, 9.365, 21.749], [8.662, 2.971, 16.624], [0.656, 6.601, 19.428], [4.334, 6.425, 19.182], [9.571, 10.48, 22.036], [0.823, 9.366, 21.75], [2.57, 5.23, 22.036], [7.819, 4.116, 21.747], [7.6, 3.27, 19.146], [2.414, 5.499, 19.866], [6.643, 4.736, 15.944], [0.814, 2.734, 17.692], [4.172, 0.019, 17.639], [9.57, 1.348, 23.509], [0.819, 6.641, 21.552], [6.038, 2.143, 17.494], [4.783, 6.102, 14.334], [1.088, 1.343, 16.346], [3.763, 6.672, 15.851], [7.125, 7.858, 15.044], [3.251, 8.384, 15.849], [3.438, 3.036, 16.592], [4.169, 1.32, 16.23], [0.642, 7.915, 17.759], [9.807, 2.388, 19.594], [4.144, 2.8, 20.186], [0.987, 1.422, 19.35], [2.669, 0.672, 15.401], [2.193, 9.508, 14.654], [0.04, 8.484, 15.117], [9.177, 6.104, 15.56], [4.408, 4.205, 18.76], [2.272, 9.156, 17.551], [2.38, 2.679, 19.582], [7.413, 6.4, 16.213], [5.678, 1.2, 15.144]]}, "structure_after_r2SCAN": {"cell_angstrom": [10.5, 10.5, 29.0], "elements": "O O O O Si O O Si O O O Si O O Si O O Si O O O O O O O O O O Si O Si O Si O O Si O Si O O O O Si O Si O O Si O O Si Si Si O O Si O O O O O Si Si O Si Si O Si Si Si O O O O O O O O O O Hf Hf Hf Hf Hf O Hf O O Hf Hf O O O O O O O O Hf O O O Hf Hf O Hf O O Hf Hf O Hf O O Hf O O O O O O Hf O O Hf Hf Hf O O Hf Hf Hf O Hf O O O O O O O O O O Li Nb O O O Nb O O Li Nb O Li O O O Li O Nb O", "tags": "01000010101100001000110010110110011101110110101010101000111111100011011021212121222121112212122222112212122111122221211112211211211122221111122111111111111111111111", "positions_angstrom": [[1.927, 1.31, 7.828], [8.484, 8.643, 12.435], [3.949, 4.829, 6.057], [0.362, 1.265, 5.707], [1.901, 1.433, 6.195], [4.692, 8.739, 5.573], [6.611, 6.27, 12.465], [2.369, 4.428, 6.187], [1.279, 1.454, 12.232], [0.579, 6.617, 7.631], [0.543, 6.609, 11.967], [5.141, 5.631, 12.817], [9.398, 4.539, 7.408], [5.057, 4.369, 8.258], [8.849, 8.543, 6.253], [2.846, 0.21, 5.681], [0.836, 9.25, 12.232], [0.757, 1.27, 8.945], [10.086, 7.746, 5.532], [2.122, 8.178, 6.052], [9.384, 0.511, 11.79], [8.825, 5.204, 11.694], [7.41, 8.107, 5.62], [7.438, 3.297, 8.633], [5.38, 2.724, 10.261], [5.612, 6.641, 6.867], [4.837, 7.882, 9.682], [2.408, 7.932, 10.62], [5.364, 5.053, 6.827], [0.601, 4.006, 12.055], [4.488, 2.839, 11.606], [6.166, 9.104, 7.691], [8.04, 3.655, 7.156], [2.973, 3.248, 11.243], [0.094, 5.2, 9.737], [8.837, 8.231, 9.426], [9.86, 1.13, 8.14], [0.465, 0.209, 11.604], [4.478, 1.3, 12.131], [0.806, 2.59, 9.88], [2.357, 2.89, 5.634], [8.163, 9.598, 9.967], [7.499, 5.944, 11.147], [6.804, 4.389, 6.346], [1.438, 2.825, 11.366], [1.598, 4.3, 7.643], [4.42, 9.116, 11.953], [5.981, 8.136, 6.383], [6.724, 0.064, 11.942], [1.528, 5.65, 5.432], [5.177, -0.012, 11.473], [9.491, 1.085, 6.553], [6.101, 3.824, 9.357], [8.904, 10.156, 6.101], [3.611, 9.394, 7.879], [0.962, 7.053, 6.114], [5.058, 4.011, 12.575], [10.347, 8.13, 9.989], [7.946, 7.046, 10.061], [0.906, 0.081, 10.03], [6.508, 5.017, 10.316], [8.159, 9.958, 11.554], [3.96, 7.819, 11.051], [8.875, 8.168, 7.827], [4.966, 9.235, 8.77], [0.256, 5.11, 8.146], [4.111, 6.421, 11.83], [10.392, 5.257, 11.344], [3.306, 9.262, 6.279], [0.91, 7.976, 11.184], [5.113, 10.453, 9.83], [8.444, 2.309, 6.333], [2.446, 5.992, 23.584], [2.403, -0.516, 20.024], [2.442, 0.743, 23.587], [5.988, -0.329, 20.007], [5.944, 8.433, 23.643], [9.36, -0.603, 19.99], [4.191, 0.783, 21.633], [0.59, -0.482, 17.987], [9.445, 4.621, 22.113], [4.194, 2.036, 23.217], [0.696, 7.285, 23.215], [8.76, 8.372, 14.373], [7.693, 7.286, 23.214], [0.42, 4.667, 17.793], [7.377, 0.813, 16.223], [8.005, -0.301, 17.795], [7.694, 0.785, 21.632], [0.695, 2.035, 23.216], [9.453, 8.685, 18.347], [2.445, 8.433, 23.646], [3.073, 7.5, 19.16], [0.696, 3.507, 21.827], [0.69, 0.784, 21.631], [2.445, 3.184, 23.644], [9.443, 5.99, 23.585], [7.692, 6.035, 21.63], [9.372, 7.282, 19.811], [4.271, 9.062, 19.478], [5.943, 5.992, 23.585], [9.445, 3.181, 23.638], [9.57, 4.67, 19.976], [2.447, 9.871, 22.118], [0.509, 6.148, 16.129], [5.944, 0.743, 23.587], [5.944, 4.622, 22.114], [8.536, -0.366, 15.05], [2.885, 5.356, 17.552], [7.447, 6.393, 19.524], [9.368, 3.251, 18.292], [7.694, 8.758, 21.827], [5.944, 9.872, 22.117], [9.445, 8.43, 23.638], [5.945, 3.183, 23.642], [7.702, 0.706, 19.568], [4.192, 6.033, 21.628], [7.824, 4.9, 18.065], [5.683, 7.454, 19.576], [5.255, 5.97, 17.304], [6.041, 4.907, 19.936], [4.194, 3.506, 21.827], [4.194, 7.284, 23.215], [7.938, 7.386, 17.686], [2.057, 5.365, 15.181], [7.695, 2.036, 23.215], [2.327, 3.416, 18.065], [6.112, 3.544, 17.932], [4.194, 8.756, 21.828], [8.487, 2.369, 16.705], [0.528, 5.974, 19.497], [4.199, 5.817, 19.258], [9.446, 9.871, 22.115], [0.698, 8.758, 21.828], [2.445, 4.621, 22.114], [7.694, 3.508, 21.826], [7.431, 2.622, 19.173], [2.293, 4.896, 19.946], [6.53, 4.276, 15.968], [0.675, 2.115, 17.768], [4.07, -0.575, 17.723], [9.445, 0.739, 23.588], [0.693, 6.032, 21.63], [5.842, 1.619, 17.394], [4.755, 5.952, 14.34], [0.984, 0.757, 16.424], [3.683, 6.13, 15.945], [7.25, 7.317, 15.056], [2.953, 7.758, 16.052], [3.273, 2.387, 16.628], [4.067, 0.673, 16.275], [0.495, 7.308, 17.83], [9.672, 1.786, 19.676], [4.035, 2.215, 20.252], [0.872, 0.815, 19.425], [2.548, 0.033, 15.472], [1.885, 8.875, 14.849], [0.062, 7.845, 15.075], [9.186, 5.479, 15.717], [4.296, 3.607, 18.788], [2.097, 8.545, 17.729], [2.265, 2.069, 19.636], [7.416, 5.874, 16.281], [5.579, 0.41, 15.198]]}, "run_times": ["melt and quench of 2 cells with the learned potential PET-MAD, 64 runs (164 atoms): 2,127 to 5,883 s each on 4 vCPUs (AMD EPYC, Intel Xeon).", "r²SCAN relaxation, 125 runs (164 atoms): 100 to 627 s each on 16 vCPUs (AMD EPYC, Intel Xeon).", "HSE06 single point, 4 runs (164 atoms): 667 to 823 s each on 16 vCPUs (AMD EPYC, Intel Xeon)."]}